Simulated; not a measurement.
{"formula": "Zr4Os2C", "space_group": "Fd-3m", "property": "Mössbauer parameters", "of": {"nucleus": "189Os"}, "method": {"name": "r²SCAN", "program": "dft", "known_error": "These runs use's own PAW data, which differ from the ground state's."}, "notes": ["The parameters are for atoms at rest. Velocities are for the γ ray of 36.2 keV. The coupling is eQVzz, for the ground level's tabulated quadrupole moment Q of +860 mb (Stone, IAEA, INDC(NDS)-0833, 2021).", "The isomer shift is against a source of ¹⁸⁹Ir, from the density at the nucleus by a straight line that is fitted to the measured shifts of 5 sites. So few sites, none of them in an alloy, make the known error itself unsure, and three of them are complex ions, which we calculated in salts of our own choice. We haven't compared this nucleus's calculated couplings with measured ones.", "Spin–orbit coupling is left out, which can move the gradients at and beside Os. In our tests it moved some heavy elements' by next to nothing, and Bi's in Bi₂Se₃ by over half."], "structure": {"origin_choice": 2, "cell": {"a": 12.46}, "sites": [["Zr", "16c", 0, 0, 0], ["Zr", "48f", 0.4379, 0.125, 0.125], ["Os", "32e", 0.209, 0.209, 0.209], ["C", "16d", 0.5, 0.5, 0.5]], "relaxed_in": "r²SCAN", "starting_structure": "a calculated one from the Materials Project"}, "values": {"sites": {"Os": {"isomer_shift_mm_per_s": -1.43, "quadrupole_coupling_mm_per_s": -4.93, "Vzz_1e21_V_per_m2": -6.93, "asymmetry": 0, "Vzz_axis": "along ⟨111⟩"}}}, "ground_state": {"method": "r²SCAN", "program": "dft", "energy_above_hull_meV_per_atom": 97, "magnetic_order": "none"}, "notes_on_the_results": {"notes": ["By Löwdin's projections in the DFT code, Os's d orbitals hold 7.07 electrons, and dxy + dx²−y² − (dxz + dyz)/2 − dz² is +0.07, with z along the axis of Vzz. These counts move charge from anions to cations, so they compare only between sites with like neighbours, and to about 0.03 electron. A positive imbalance makes Vzz more positive, but uneven p orbitals, which aren't counted, often outweigh it."]}, "run_times": {"this_property": ["r²SCAN single point with electric field gradients (28 atoms, 6×6×6 k-mesh): 89 s on 4 vCPUs (Intel Xeon).", "r²SCAN single point with electric field gradients on a coarser k-mesh as a check (28 atoms, 5×5×5 k-mesh): 30 s on 4 vCPUs (Intel Xeon).", "r²SCAN single point (28 atoms, 6×6×6 k-mesh): 17 s on 16 vCPUs (AMD EPYC).", "Together these used 12 vCPU-minutes."]}}